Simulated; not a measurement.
{"formula": "KNaAl2O(AsO4)2", "space_group": "Pnma", "property": "Bader charges", "method": {"name": "r²SCAN, with Bader's analysis of the density", "program": "our DFT code", "known_error": "In our tests on over 100 crystals, our DFT code's and VASP's mean charges of an element differed by 0.01 e in the median, and by about 0.3 e at most, in perchlorates, where our DFT code's match a calculation with all the electrons."}, "notes": ["Sites are numbered by element in the order of the structure's list, and are given only where an element's atoms differ by 0.05 e or more.", "A Bader charge is not an oxidation state: in a salt it's usually smaller, and in an alloy it also counts how the atoms share the space.", "Our own script averages the atoms' charges, and gives any maximum of the density on a bond between two like atoms of a non-metal or metalloid to those atoms.", "The remaining notes are on the crystal's structure and ground state.", "The gap in r²SCAN is typically 20 to 30% too narrow, by our tests."], "structure": {"cell": {"a": 8.256, "b": 5.515, "c": 16.95}, "sites": [["K", "4c", 0.0497, 0.25, 0.231], ["Na", "4c", 0.0797, 0.25, 0.6337], ["Al", "4a", 0, 0, 0], ["Al", "4c", 0.2187, 0.25, 0.4399], ["As", "4c", 0.1908, 0.25, 0.8516], ["As", "4c", 0.3306, 0.25, 0.0591], ["O", "4c", 0.0146, 0.25, 0.4824], ["O", "4c", 0.0424, 0.25, 0.924], ["O", "4c", 0.0996, 0.25, 0.7656], ["O", "4c", 0.3345, 0.25, 0.1559], ["O", "4c", 0.4425, 0.25, 0.4359], ["O", "8d", 0.188, 0.5037, 0.3666], ["O", "8d", 0.2282, -0.0012, 0.0258]], "relaxed_in": "r²SCAN", "starting_structure": "a measured one from the Crystallography Open Database"}, "values": {"mean_charges_e": {"K": 0.89, "Na": 0.91, "Al": 2.6, "As": 2.83, "O": -1.41}, "charges_of_unlike_sites_e": {"O1": -1.37, "O2": -1.45, "O3": -1.26, "O4": -1.26, "O5": -1.69, "O6": -1.38, "O7": -1.43}, "mean_basin_volumes_Å3": {"K": 20.4, "Na": 9.1, "Al": 3.2, "As": 7.6, "O": 15.5}}, "ground_state": {"method": "r²SCAN", "program": "our DFT code", "energy_above_hull_meV_per_atom": 9, "magnetic_order": "none"}, "run_times": {"this_property": ["Our DFT code, r²SCAN single point with Bader charges (60 atoms, 60 k-points): 35 s on 16 vCPUs (AMD EPYC)."]}}